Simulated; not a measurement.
{"formula": "MgFeV(P2O7)2", "space_group": "P1", "property": "effective masses", "method": {"name": "r²SCAN+U without spin–orbit coupling or phonons, as the bare bands' conductivity masses, averaged over each edge's carriers at 300 K", "program": "The DFT code and BoltzTraP2 26.3.1"}, "notes": ["A carrier's mass is the harmonic mean over directions.", "The distance to the next band is the least at one k-point, among the states within 0.1 eV of the edge.", "The moments are held in their order, which a real crystal may have lost at 300 K. Another order, even of nearly the same energy, can halve or double a heavy mass.", "Values are capped at 50 mₑ. A heavier mass is only rough, and the interpolation's noise can make it far too light.", "These masses can depend strongly on the U, and with the same U two codes differed by a quarter in one of our tests. Real carriers in such a crystal may hop as small polarons, which are left out.", "The remaining notes are on the crystal's structure and ground state.", "In our tests on oxides, the gap in r²SCAN with a U missed measured ones by 0.5 eV on average, and was about as often too wide as too narrow.", "r²SCAN+U can choose the wrong magnetic order, or give one to a crystal that really has none."], "caution": "Some of these results are doubtful; see the notes after them.", "structure": {"cell": {"a": 4.885, "b": 6.869, "c": 8.221, "alpha": 90.1, "beta": 88.61, "gamma": 70.92}, "sites": [["Mg", "1a", -0.0029, -0.0074, 0.008], ["Fe", "1a", 1.0106, 0.9633, 0.62], ["V", "1a", 0.5788, 0.4294, 0.1441], ["P", "1a", 0.0273, 0.6087, 0.9163], ["P", "1a", 0.186, 0.1787, 0.3214], ["P", "1a", 0.4156, 0.2078, 0.8171], ["P", "1a", 0.5956, 0.7805, 0.4143], ["O", "1a", 0.0677, 0.1872, 0.4927], ["O", "1a", 0.1993, 0.6616, 0.0549], ["O", "1a", 0.2014, 0.0881, 0.8295], ["O", "1a", 0.2373, 0.4464, 0.794], ["O", "1a", 0.3311, 0.3364, 0.2885], ["O", "1a", 0.4051, 0.7868, 0.5632], ["O", "1a", 0.4187, 0.9542, 0.2873], ["O", "1a", 0.5719, 0.1964, 0.9801], ["O", "1a", 0.6193, 0.1539, 0.6735], ["O", "1a", 0.6688, 0.5848, 0.3136], ["O", "1a", 0.7928, 0.5265, 0.9728], ["O", "1a", 0.8701, 0.8267, 0.4516], ["O", "1a", 0.9178, 0.8097, 0.8217], ["O", "1a", 0.9593, 0.1836, 0.1924]], "relaxed_in": "r²SCAN+U (U = 2.5 eV on Fe and 1 eV on V)", "starting_structure": "a calculated one from the Materials Project"}, "values": {"electron_mass_mₑ": "over 50", "electron_masses_by_direction_mₑ": {"at 9° from the normal to the ac plane": "over 50", "at 9° from the normal to the ab plane": "over 50", "at 7° from a": "over 50"}, "electron_density_of_states_mass_mₑ": 33, "effective_density_of_conduction_states_at_300_K_per_cm3": 4.8e+21, "distance_to_the_next_conduction_band_of_its_spin_eV": 0.01, "hole_mass_mₑ": "over 50", "hole_masses_by_direction_mₑ": {"at 13° from [1−10]": "over 50", "at 26° from [11−1]": "over 50", "at 14° from [111]": "over 50"}, "hole_density_of_states_mass_mₑ": 21, "effective_density_of_valence_states_at_300_K_per_cm3": 2.4e+21, "distance_to_the_next_valence_band_of_its_spin_eV": 0.3}, "ground_state": {"method": "r²SCAN+U", "program": "dft", "energy_above_hull_meV_per_atom": 26, "magnetic_order": "antiferromagnetic"}, "notes_on_the_results": {"notes": ["Electrons: 1100 mₑ at 9° from the normal to the ac plane, 1300 at 9° from the normal to the ab plane and 3800 at 7° from a, with a harmonic mean of 1600. Their density-of-states mass, with all bands and valleys, is 33.4 mₑ. At the edge's own wavevector, the next band of its spin lies 0.02 eV higher. Among the states within 0.1 eV of the edge, that vertical distance falls to about 0.01 eV.", "Holes: 160 mₑ at 13° from [1−10], 380 at 26° from [11−1] and 1200 at 14° from [111], with a harmonic mean of 310. Their density-of-states mass, with all bands and valleys, is 21.2 mₑ. At the edge's own wavevector, the next band of its spin lies 0.31 eV lower. Among the states within 0.1 eV of the edge, that vertical distance falls to about 0.30 eV.", "The gap of these bands, 1.60 eV, is well under HSE06's, 2.91, but HSE06 can overstate the gaps of such compounds, so either may be the nearer.", "The magnetic cell is twice as large as the crystal's primitive cell. That folds the bands, so the next band can be the same one, brought from another wavevector."], "on_the_method": {"known_error": "We have no test on magnets or on bands as narrow as its electrons' and holes', whose masses depend strongly on the functional and the U, and whose real carriers often hop as small polarons."}}, "run_times": {"this_property": ["r²SCAN+U single point with band energies, 4 runs (42 atoms, 80 k-points, spin-polarised): from 1.8 min (bands at 40 k-points) to 7.3 min (bands at 320 k-points) on 16 vCPUs (AMD EPYC), summing to 18 min.", "BoltzTraP2, band interpolation and Boltzmann transport (42 atoms, 12 bands, 62 irreducible k-points): 4 s on 4 vCPUs (AMD EPYC).", "Together these used 4.7 vCPU-hours."]}}